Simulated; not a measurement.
{"formula": "CaNiPt3B", "space_group": "Cmmm", "property": "plasma frequency and Fermi velocity", "method": {"name": "r²SCAN", "program": "The DFT code and BoltzTraP2 26.3.1", "known_error": "In our tests on 28 metals, its plasma frequencies missed the measured ones by 13% in the median and were mostly too high, most of all in the magnets Fe and FeSn, at 1.7 and 2.6 times the measured."}, "notes": ["BoltzTraP2 interpolated the bands from 693 irreducible k-points. The sums over the Fermi surface are at 300 K, without spin–orbit coupling. The plasma frequency is Drude's, unscreened. All electrons are taken to have one mean free path λ, which isn't calculated. Correlations that make electrons heavier are left out.", "These are the figures of the magnetic order that is given, and can change much with that order.", "The remaining notes are on the crystal's structure and ground state.", "r²SCAN can give a metal moments that are too large, or that the real one lacks, and can choose the wrong order."], "values": {"plasma_frequency_eV": 2.9, "rms_fermi_velocity_1e5_m_per_s": 3.23, "resistivity_times_mean_free_path_1e-16_ohm_m2": 22.1, "lowest_plasma_frequency_eV": 2.76, "highest_plasma_frequency_eV": 3.03, "resistivity_times_mean_free_path_along_best_axis_1e-16_ohm_m2": 19.7, "resistivity_times_mean_free_path_along_worst_axis_1e-16_ohm_m2": 27.9}, "structure": {"cell": {"a": 5.465, "b": 9.437, "c": 7.155}, "sites": [["Ca", "2a", 0, 0, 0], ["Ca", "2d", 0, 0, 0.5], ["Ni", "4i", 0, 0.3454, 0], ["Pt", "4l", 0, 0.5, 0.2961], ["Pt", "8m", 0.25, 0.25, 0.2851], ["B", "4j", 0, 0.3291, 0.5]], "relaxed_in": "r²SCAN", "starting_structure": "a calculated one from the Open Quantum Materials Database"}, "ground_state": {"method": "r²SCAN", "program": "dft", "energy_above_hull_meV_per_atom": 64, "magnetic_order": "antiferromagnetic"}, "notes_on_the_results": {"notes": ["The plasma frequency is 3.03 eV along a, 2.89 along c and 2.76 along b, with a root mean square of 2.90. On their own k-mesh, these sums have 0.47 states per eV and atom at the Fermi level.", "The resistivity times λ is 19.7 × 10⁻¹⁶ Ω m² along a, 20.4 along c and 27.9 along b, with a harmonic mean of 22.1.", "The remaining notes are on the crystal's structure and ground state.", "The crystal's relaxation began in space group P6/mmm with 12 atoms in the primitive cell, and didn't keep that symmetry."]}, "run_times": {"this_property": ["r²SCAN single point with band energies, 12 runs (24 atoms, 350 k-points, spin-polarised): from 53 s (bands at 45 k-points) to 2.9 min (bands at 160 k-points) on 16 vCPUs (AMD EPYC), summing to 28 min.", "BoltzTraP2, band interpolation and Boltzmann transport, 4 runs (24 atoms, 24 bands): from 5 s (45 irreducible k-points) to 15 s (693 irreducible k-points) on 4 vCPUs (Intel Xeon), summing to 34 s.", "Together these used 7.6 vCPU-hours."]}}